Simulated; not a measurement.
{"formula": "Co7NiP4", "space_group": "Pm", "property": "magnetic ground state among collinear orders", "method": {"name": "r²SCAN", "program": "dft", "known_error": "On insulators without a U in our tests, it told rightly whether a magnet has a net moment or is an antiferromagnet in 124 of 135, missed measured ordered moments by 0.4 μB on average, and gave an order to 9 of 22 that really have none. Its competing phases and elements may have used any of our builds. Put on one zero, their energies agreed within 0.13 meV per atom in nine of ten, but about one magnetic run in fifty ended in another state."}, "notes": ["The moments are spins alone, and a site's is that within a sphere whose radius is about 0.4 of its atom's shortest bond.", "A label such as Co1 counts that element's sites, in the structure's order.", "r²SCAN puts the magnetic metals Cr, Fe and Co too low in energy beside many of their compounds, so one that has been made can seem unstable, most of all where that element is among its competing phases.", "r²SCAN's large moments can open a gap in a chalcogenide or pnictide of Fe, Co or Ni that is really a metal, as FeSe is, though a real gap may also be over twice as wide."], "caution": "Some of these results are doubtful; see the notes after them.", "structure": {"cell": {"a": 5.741, "b": 3.438, "c": 6.462, "beta": 89.64}, "sites": [["Co", "1a", 0, 0, 0], ["Co", "1a", 0.0895, 0, 0.5974], ["Co", "1a", 0.4726, 0, 0.8326], ["Co", "1a", 0.5927, 0, 0.2294], ["Co", "1b", 0.3165, 0.5, 0.0995], ["Co", "1b", 0.4143, 0.5, 0.4984], ["Co", "1b", 0.8048, 0.5, 0.7304], ["Ni", "1b", 0.92, 0.5, 0.3238], ["P", "1a", 0.2128, 0, 0.2894], ["P", "1a", 0.7093, 0, 0.5417], ["P", "1b", 0.1842, 0.5, 0.7882], ["P", "1b", 0.6957, 0.5, 0.0413]], "relaxed_in": "r²SCAN", "starting_structure": "a calculated one from the Materials Project"}, "values": {"magnetic_order": "antiferromagnetic", "kind_of_order_is_decided_in_this_method": true, "net_moment_μB_per_formula_unit": 0.0, "site_moments_μB": {"Co1": [1.2, -1.2], "Co2": [0.03, -0.03], "Co3": [1.34, -1.34], "Co4": [0.29, -0.29], "Co5": [0.42, -0.42], "Co6": [1.17, -1.17], "Ni": [0.26, -0.26]}, "list_of_orders": [{"order": "parallel spins on Co1, Co3 and Co6 with Ni opposed", "energy_meV_per_magnetic_atom": 0}, {"order": "the ground state's order (spins opposed in none of the Co3–Co6 pairs at 2.67 Å, none of the Co1–Co3 pairs at 2.87 Å, all at 3.24 Å and none of the Co1–Co6 pairs at 4.48 Å)", "energy_meV_per_magnetic_atom": 5.6}, {"order": "spins opposed in half of the Co3–Co6 pairs at 2.67 Å, none of the Co1–Co3 pairs at 2.87 Å, none at 3.24 Å and half of the Co1–Co6 pairs at 4.48 Å", "energy_meV_per_magnetic_atom": 11.8}, {"order": "spins opposed in all of the Co3–Co6 pairs at 2.67 Å, none of the Co1–Co3 pairs at 2.87 Å, none at 3.24 Å and all of the Co1–Co6 pairs at 4.48 Å", "energy_meV_per_magnetic_atom": 56}]}, "ground_state": {"method": "r²SCAN", "program": "dft", "energy_above_hull_meV_per_atom": 40}, "notes_on_the_results": {"notes": ["By their coarse meshes of k-points, the list's energies can be several meV off.", "Spins are parallel out to 2.91 Å, and opposed in all of the Co1–Co3 pairs at 3.22 Å and in none of the Co1–Co1 pairs at 3.44 Å. That leaves out the Co atoms with smaller moments. The spins form (100) layers 2.5 to 3.2 Å apart, two up and two down.", "This is the lowest state found from 37 collinear starts. The list's distances and energies, per magnetic atom, are from rougher runs with fewer k-points, on the structure relaxed from parallel spins. With the two compared states relaxed and with the full k-points, this state lies 22 meV per magnetic atom below the state whose large Co spins are parallel. The list leaves out further states, from +12.6 up. The atoms that count as magnetic here are 3/7 of the Co.", "This order ends lower than in the list, after a relaxation that shifts atoms by up to 0.09 Å."]}}